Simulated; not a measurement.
{"formula": "RbYBe2F8", "space_group": "C2/m", "property": "effective masses", "method": {"name": "r²SCAN without spin–orbit coupling or phonons, as the bare bands' conductivity masses, averaged over each edge's carriers at 300 K", "program": "The DFT code and BoltzTraP2 26.3.1", "known_error": "We have no test on bands as narrow as its holes', whose masses depend strongly on the functional, and whose real carriers often hop as small polarons, while in our tests the electrons' masses of 12 semiconductors were 8% off HSE06's."}, "notes": ["A carrier's mass is the harmonic mean over directions.", "The distance to the next band is the least at one k-point, among the states within 0.1 eV of the edge.", "A density-of-states mass gives the effective density of states at 300 K, and can lie under the conductivity mass where a band isn't parabolic.", "Values are capped at 50 mₑ. A heavier mass is only rough, and the interpolation's noise can make it far too light.", "The remaining notes are on the crystal's structure and ground state.", "The gap of a halide in r²SCAN is typically 25 to 35% too narrow, by our tests."], "structure": {"cell": {"a": 8.463, "b": 5.472, "c": 8.404, "beta": 94.06}, "sites": [["Rb", "2a", 0, 0, 0], ["Y", "2c", 0, 0, 0.5], ["Be", "4i", 0.3761, 0, 0.7172], ["F", "4i", 0.2518, 0, 0.5673], ["F", "4i", 0.308, 0, 0.8744], ["F", "8j", 0.0197, 0.2671, 0.3097]], "relaxed_in": "r²SCAN", "starting_structure": "a calculated one from the Alexandria database"}, "values": {"electron_mass_mₑ": 0.71, "electron_masses_by_direction_mₑ": {"along b": 0.67, "at 17° from [101]": 0.72, "at 17° from [10−1]": 0.75}, "electron_density_of_states_mass_mₑ": 0.7, "effective_density_of_conduction_states_at_300_K_per_cm3": 1.5e+19, "conduction_bottom_at": "Γ", "distance_to_the_next_conduction_band_eV": 0.58, "hole_mass_mₑ": 32, "hole_masses_by_direction_mₑ": {"at 17° from a": 22, "along b": 32, "at 17° from the normal to the ab plane": "over 50"}, "hole_density_of_states_mass_mₑ": 26, "effective_density_of_valence_states_at_300_K_per_cm3": 3.2e+21, "valence_top_at": "Γ", "distance_to_the_next_valence_band_eV": 0.0}, "ground_state": {"method": "r²SCAN", "program": "dft", "energy_above_hull_meV_per_atom": 68, "magnetic_order": "none"}, "notes_on_the_results": {"notes": ["Holes, whose edge lies at Γ: 22.5 mₑ at 17° from a, 32.4 along b and 58 at 17° from the normal to the ab plane, with a harmonic mean of 32.4. Their density-of-states mass, with all bands and valleys, is 25.6 mₑ. At the edge's own wavevector, the next band lies 0.03 eV lower. Among the states within 0.1 eV of the edge, that vertical distance falls to zero."]}, "run_times": {"this_property": ["r²SCAN single point with band energies (12 atoms, 50 k-points, bands at 78 k-points): 14 s on 4 vCPUs (Intel Xeon).", "r²SCAN single point with band energies, 4 runs (12 atoms, 50 k-points): from 6 s (bands at 136 k-points) to 11 s (bands at 286 k-points) on 16 vCPUs, summing to 31 s.", "BoltzTraP2, band interpolation and Boltzmann transport (12 atoms, 5 bands, 472 irreducible k-points): 6 s on 4 vCPUs (AMD EPYC).", "Together these used 9.6 vCPU-minutes."]}}